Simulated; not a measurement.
{"formula": "C2H6O6Sr", "space_group": "P2_12_12_1", "property": "spin–orbit splittings at the band edges", "method": {"name": "r²SCAN with spin–orbit coupling", "program": "dft", "known_error": "In our tests on 11 semiconductors with no atom heavier than tellurium, r²SCAN's split-off energies were typically 5% under the measured ones (in Carrier and Wei, arXiv:cond-mat/0403409), while its gaps are usually too narrow, and its spin splittings have had only one test against measurement (Sakano et al., arXiv:1205.3005)."}, "notes": ["The bands, and so the gap, were made self-consistent with spin–orbit coupling, with no atom moved.", "Coordinates of k are in the reciprocal axes of the conventional cell.", "The remaining notes are on the crystal's structure and ground state.", "The gap in r²SCAN+rVV10 is typically 20 to 30% too narrow, by our tests."], "caution": "The crystal's structure or ground state is in some doubt; see the notes after the results.", "structure": {"cell": {"a": 7.022, "b": 7.232, "c": 11.959}, "sites": [["Sr", "4a", 0.2008, 0.2438, 0.4288], ["H", "4a", 0.0179, 0.7194, 0.416], ["H", "4a", 0.0184, 0.4636, 0.9174], ["H", "4a", 0.1153, 0.0711, 0.665], ["H", "4a", 0.1123, 0.9485, 0.2623], ["H", "4a", 0.1262, 0.4694, 0.6925], ["H", "4a", 0.2089, 0.1218, 0.8338], ["C", "4a", 0.0457, 0.1528, 0.0099], ["C", "4a", 0.2168, 0.5277, 0.1862], ["O", "4a", 0.0307, 0.0892, 0.6], ["O", "4a", 0.0459, 0.9792, 0.0064], ["O", "4a", 0.1135, 0.2562, 0.9351], ["O", "4a", 0.1283, 0.4335, 0.2578], ["O", "4a", 0.1412, 0.618, 0.1084], ["O", "4a", 0.2533, 0.0243, 0.7816]], "relaxed_in": "r²SCAN+rVV10", "starting_structure": "a calculated one from the Materials Project"}, "values": {"r²SCAN_gap_without_the_coupling_eV": 5.73, "r²SCAN_gap_with_the_coupling_eV": 5.73, "valence_top_at": "near k = (0.17, 0, 0)", "conduction_bottom_at": "near k = (0.17, 0, 0)", "valence_spin_splitting_meV": 2, "conduction_spin_splitting_meV": 0}, "ground_state": {"method": "r²SCAN+rVV10", "program": "dft", "energy_above_hull_meV_per_atom": 79, "magnetic_order": "none"}, "notes_on_the_results": {"notes": ["Without the coupling, neither edge is a threefold level that lies clear of the other bands, so no split-off energy is given.", "Spins at the valence edge: the band's two branches lie 1.5 meV apart. The edge is a valley away from the k-points at which time reversal makes them meet, so it has no linear coefficient.", "Spins at the conduction edge: the band's two branches lie within 1 meV of each other. The edge lies 0.149 Å⁻¹ from Γ, where time reversal makes them meet, and 1.4 meV lower than the band there. That is more than the splitting, so the edge has been moved by something else, and no linear coefficient describes it.", "The remaining notes are on the crystal's structure and ground state.", "Learned potentials relaxed some other structures of this formula and put them higher, and DFT didn't calculate them, so one may still be lower."]}, "run_times": {"this_property": ["r²SCAN single point (60 atoms, 18 k-points): 41 s on 4 vCPUs (AMD EPYC).", "r²SCAN single point (60 atoms, 64 k-points): 25 s on 16 vCPUs (AMD EPYC).", "r²SCAN single point with band energies, 2 runs (60 atoms, 18 k-points): 21 s (bands at 13 k-points) and 47 s (bands at 55 k-points) on 16 vCPUs (AMD EPYC).", "r²SCAN+SOC single point with band energies (60 atoms, 18 k-points, with a search for the band edges over many further k-points): 3.2 min on 16 vCPUs (AMD EPYC).", "Together these used 78 vCPU-minutes."]}}